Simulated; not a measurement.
{"material": "amorphous Al₆₃Hf₁₆Zr₁₆Si₅ oxide", "family": "amorphous high-κ oxides", "design": {"base": "Al", "second": "Hf", "second_percent": 16, "third": "Zr", "third_percent": 16, "fourth": "Si", "fourth_percent": 5, "nitrogen": 0}, "nominal_atomic_percent": {"Al": 23.46, "Hf": 5.96, "O": 62.76, "Si": 1.86, "Zr": 5.96}, "method": "One cell of this glass, which learned potentials quenched from the melt and DFT then relaxed. One cell's values scatter about the glass's. Springs kept the hot anions from pairing. So fast a quench leaves more disorder than a real glass has, and the composition may really crystallise or unmix. VASP then calculated the cells in r²SCAN+rVV10 at one k-point, without spin. A cell counts as relaxed if no force is over 0.15 eV/Å. A learned potential proposes how the ions follow a strain or a field, and directions in which it slides are pinned. That can leave one cell's modulus a fifth too high. The moduli are Voigt's averages, an upper bound. Neighbours are counted within 1.32 times the cation's usual distance to its three nearest anions, and their means are over the cations. The mean bond length averages each kind of bond's median. The formation energy is from the elements' crystals and molecules, whose runs had their own cutoff and k-meshes, with no correction. The electrons' responses are plain r²SCAN's. The spectrum is of independent electrons on a finer mesh, with the empty bands raised by HSE06's shift. Tauc's line is fitted where α is 30,000 to 200,000 per cm, and no gap is given where it ends well below the cells' lowest transitions. The index is at 633 nm, from ε∞ in a finite field, with that spectrum's dispersion.", "check_against_measurements": {"summary": "Against measurements on dense films and bulk glasses of oxides and oxynitrides, this method's mean error, and its root-mean-square error in a change, were: density 1% low and 5% (45 cases); Young's modulus 18% low and 21% (29 cases); index 1% high and 3% (34 cases); dielectric constant κ 3% low and 37% (76 cases); Tauc gap 13% low and 23% (31 cases, and 1 with no value). Over amorphous materials of all sorts, they were 1% high and 2% for 50 bond lengths, and 1% high and 13% for 53 coordination numbers. No formation energy or thermal conductivity was compared.", "properties": {"density": {"bar": "met", "least_change_taken_as_resolved": "12%"}, "Young's modulus": {"bar": "missed, with an error in a change of 21% (23% among films), against a bar of 11% and 64% for predicting no change", "least_change_taken_as_resolved": "26%"}, "refractive index": {"bar": "missed, with an error in a change of 4.1% among films, against a bar of 3.5% and 19% for predicting no change", "least_change_taken_as_resolved": "7%"}, "dielectric constant κ": {"bar": "missed, with an error in a change of 37% (45% among films), against a bar of 15% and 90% for predicting no change", "least_change_taken_as_resolved": "57%"}, "Tauc gap": {"bar": "missed, with an error in a change of 23%, against a bar of 9% and 39% for predicting no change", "least_change_taken_as_resolved": "26%"}, "mean bond length": {"bar": "missed, with an error in a change of 2.7% among films, against a bar of 2% and 22% for predicting no change", "least_change_taken_as_resolved": "4%"}, "mean coordination number": {"bar": "missed, with an error in a change of 13% (15% among films), against a bar of 10% and 69% for predicting no change", "least_change_taken_as_resolved": "17%"}}}, "atoms_in_the_cell": {"Al": 24, "Hf": 6, "O": 64, "Si": 2, "Zr": 6}, "density_g_per_cm3": 4.751, "youngs_modulus_gpa": 148.423, "mean_coordination": 5.079, "mean_bond_length_angstrom": 1.926, "formation_energy_ev_per_atom": -3.35, "static_dielectric_constant": 11.566, "refractive_index": 1.835, "tauc_gap_ev": 5.548, "bulk_modulus_gpa": 112.36, "shear_modulus_gpa": 57.985, "electronic_dielectric_constant": 3.293, "hse06_gap_between_levels_at_gamma_ev": 5.495, "failures": [], "structure_from_the_learned_potential": {"cubic_cell_side_angstrom": 10.551, "positions_angstrom": {"Al": [[5.098, 3.548, 2.362], [4.101, 5.131, 4.556], [7.9, 4.768, 3.43], [6.345, 0.802, 0.321], [3.471, 4.324, 0.371], [1.858, 3.833, 2.985], [7.215, 2.797, 8.516], [10.045, 6.566, 7.821], [1.201, 4.042, 5.84], [0.525, 8.493, 9.359], [6.315, 5.941, 1.406], [7.459, 5.406, 9.073], [10.179, 3.259, 9.819], [8.287, 3.348, 1.103], [8.899, 4.296, 6.38], [6.946, 0.143, 8.394], [3.486, 1.168, 1.289], [10.291, 9.937, 4.534], [4.586, 4.444, 8.025], [0.328, 1.314, 1.749], [3.304, 9.6, 8.51], [4.569, 8.798, 0.561], [5.062, 0.344, 3.908], [1.005, 0.46, 9.836]], "Hf": [[0.248, 5.712, 1.069], [2.802, 8.188, 3.46], [2.193, 1.09, 4.517], [6.065, 8.045, 3.546], [7.736, 1.066, 3.305], [2.496, 6.732, 6.874]], "O": [[3.238, 8.396, 1.595], [1.327, 9.714, 3.494], [2.932, 4.971, 5.903], [10.524, 10.4, 0.697], [3.562, 3.918, 3.383], [5.743, 4.505, 4.551], [4.761, 0.068, 0.688], [4.795, 2.761, 7.102], [10.546, 10.077, 8.523], [4.644, 8.715, 9.326], [6.653, 0.783, 5.027], [5.427, 0.017, 7.43], [3.345, 4.501, 9.215], [2.036, 9.514, 9.683], [8.743, 5.34, 7.834], [3.478, 8.519, 7.107], [7.138, 9.989, 10.069], [4.578, 6.159, 7.29], [7.455, 3.351, 6.76], [9.405, 7.673, 9.147], [1.75, 7.496, 5.201], [9.978, 2.616, 0.938], [1.908, 4.561, 1.347], [0.893, 4.694, 4.159], [6.17, 4.279, 8.769], [0.74, 0.287, 5.692], [3.059, 0.728, 7.985], [0.579, 7.614, 0.404], [4.432, 9.19, 4.195], [7.598, 5.98, 0.177], [5.631, 2.064, 3.279], [0.398, 1.964, 8.952], [1.887, 1.317, 0.619], [0.104, 4.925, 9.835], [2.099, 2.588, 5.674], [4.179, 2.763, 1.0], [6.665, 6.974, 8.701], [0.895, 6.976, 2.769], [7.499, 1.659, 1.353], [3.52, 0.708, 2.97], [8.663, 8.254, 1.426], [1.245, 2.174, 3.041], [6.198, 1.62, 9.334], [9.243, 4.813, 2.073], [10.211, 3.109, 6.475], [4.109, 0.981, 5.429], [9.68, 0.439, 3.113], [4.286, 6.764, 3.922], [9.666, 8.365, 3.948], [6.869, 8.139, 5.493], [1.148, 7.275, 8.242], [7.491, 9.118, 7.676], [5.89, 7.79, 1.228], [8.23, 1.288, 7.949], [9.413, 7.603, 6.426], [6.497, 9.97, 2.945], [7.028, 6.343, 3.042], [7.984, 2.966, 4.03], [8.811, 5.304, 4.908], [0.507, 5.59, 6.563], [8.954, 10.11, 5.767], [6.838, 4.11, 1.932], [8.353, 3.488, 9.78], [4.723, 5.181, 1.293]], "Si": [[8.242, 8.731, 6.271], [4.295, 1.167, 7.064]], "Zr": [[5.515, 7.986, 7.478], [10.479, 6.579, 4.634], [10.118, 1.054, 7.243], [7.776, 8.076, 10.239], [6.194, 2.728, 5.321], [10.443, 8.78, 1.962]]}}, "structure_relaxed_by_dft": {"cubic_cell_side_angstrom": 10.535, "positions_angstrom": {"Al": [[5.092, 3.55, 2.37], [4.099, 5.113, 4.559], [7.879, 4.754, 3.435], [6.332, 0.809, 0.326], [3.465, 4.327, 0.37], [1.849, 3.825, 2.977], [7.205, 2.792, 8.505], [10.041, 6.55, 7.824], [1.203, 4.026, 5.842], [0.53, 8.486, 9.347], [6.311, 5.933, 1.409], [7.45, 5.391, 9.061], [10.167, 3.27, 9.797], [8.276, 3.349, 1.107], [8.865, 4.287, 6.373], [6.938, 0.146, 8.386], [3.482, 1.17, 1.279], [10.276, 9.921, 4.526], [4.574, 4.435, 8.009], [0.327, 1.323, 1.74], [3.303, 9.576, 8.505], [4.555, 8.783, 0.561], [5.051, 0.34, 3.9], [1.014, 0.47, 9.813]], "Hf": [[0.24, 5.716, 1.065], [2.787, 8.157, 3.454], [2.188, 1.072, 4.506], [6.045, 8.032, 3.525], [7.726, 1.056, 3.303], [2.496, 6.709, 6.869]], "O": [[3.228, 8.365, 1.586], [1.334, 9.704, 3.494], [2.93, 4.941, 5.902], [10.501, 10.398, 0.687], [3.551, 3.906, 3.386], [5.743, 4.484, 4.502], [4.748, 0.065, 0.678], [4.775, 2.76, 7.089], [0.006, 10.068, 8.504], [4.645, 8.685, 9.316], [6.641, 0.777, 5.027], [5.412, 0.018, 7.429], [3.329, 4.513, 9.197], [2.04, 9.5, 9.681], [8.731, 5.332, 7.819], [3.475, 8.499, 7.101], [7.137, 9.986, 10.064], [4.586, 6.14, 7.257], [7.427, 3.347, 6.751], [9.395, 7.665, 9.127], [1.747, 7.479, 5.195], [9.965, 2.63, 0.934], [1.9, 4.555, 1.341], [0.9, 4.685, 4.163], [6.152, 4.27, 8.758], [0.744, 0.258, 5.696], [3.043, 0.721, 7.983], [0.582, 7.612, 0.404], [4.418, 9.176, 4.187], [7.592, 5.976, 0.179], [5.624, 2.054, 3.274], [0.403, 1.973, 8.937], [1.883, 1.323, 0.617], [0.099, 4.942, 9.806], [2.081, 2.559, 5.687], [4.176, 2.766, 0.996], [6.665, 6.958, 8.676], [0.901, 6.962, 2.764], [7.492, 1.663, 1.35], [3.517, 0.708, 2.957], [8.649, 8.223, 1.421], [1.241, 2.169, 3.039], [6.184, 1.619, 9.32], [9.231, 4.813, 2.081], [10.184, 3.11, 6.468], [4.099, 0.971, 5.423], [9.676, 0.442, 3.104], [4.281, 6.748, 3.934], [9.66, 8.353, 3.939], [6.868, 8.128, 5.475], [1.155, 7.271, 8.231], [7.481, 9.109, 7.666], [5.88, 7.781, 1.238], [8.22, 1.29, 7.933], [9.412, 7.594, 6.42], [6.478, 9.963, 2.928], [7.022, 6.336, 3.043], [7.978, 2.953, 4.025], [8.79, 5.294, 4.91], [0.521, 5.578, 6.565], [8.927, 10.103, 5.738], [6.826, 4.106, 1.929], [8.339, 3.499, 9.766], [4.711, 5.186, 1.298]], "Si": [[8.232, 8.718, 6.258], [4.276, 1.165, 7.058]], "Zr": [[5.513, 7.975, 7.452], [10.464, 6.564, 4.633], [10.113, 1.062, 7.223], [7.761, 8.065, 10.207], [6.17, 2.71, 5.312], [10.422, 8.778, 1.951]]}}, "run_times": ["melt and quench on the learned potential PET-MAD-S 1.6 (with VASP's single points, to correct its pressure), 6 runs (102 atoms): 5,343 to 7,829 s each on 4 vCPUs (AMD EPYC).", "r²SCAN+rVV10 relaxation in VASP, 6 runs (102 atoms): 256 to 398 s each on 16 vCPUs (AMD EPYC, Intel Xeon).", "r²SCAN response to a field in VASP, 4 runs (102 atoms): 628 to 1,842 s each on 16 vCPUs (AMD EPYC, Intel Xeon).", "r²SCAN+rVV10 force constants in VASP, 4 runs (102 atoms): 429 to 797 s each on 16 vCPUs (AMD EPYC, Intel Xeon).", "r²SCAN+rVV10 elastic constants in VASP, 6 runs (102 atoms): 772 to 1,005 s each on 16 vCPUs (AMD EPYC).", "HSE06 levels in VASP, 4 runs (102 atoms): 116 to 252 s each on 16 vCPUs (AMD EPYC).", "r²SCAN optical spectrum in VASP, 4 runs (102 atoms): 430 to 749 s each on 16 vCPUs (AMD EPYC)."]}